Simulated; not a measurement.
{"formula": "CaO", "space_group": "Cmcm", "property": "band gap", "method": {"name": "HSE06, without phonons or spin–orbit coupling, but for the values that name the coupling", "program": "dft", "known_error": "In our tests on four oxides of alkali or alkaline-earth metals to which it gave over 4 eV, HSE06 was 1.0 to 1.7 eV narrower than the measured band gap."}, "notes": ["In hindsight, the tests on four oxides probably overstate HSE06's error by about a fifth, since for Li₂O and CaO they set its indirect gap against a measured one that is probably direct. With its direct gaps for those two, HSE06 is about 0.8 to 1.35 eV too narrow."], "values": {"band_gap_eV": 4.91, "gap_type": "direct", "valence_top_at": "Γ", "conduction_bottom_at": "Γ", "least_direct_gap_eV": 4.91, "band_gap_with_spin_orbit_eV": 4.91}, "measured": ["Measured on CaO (Fm-3m): band gap 6.9 eV (direct, from optical data).", "Measured on CaO (rocksalt, Fm-3m): band gap 6.9 eV.", "Measured on CaO (NaCl type, Fm-3m): band gap 7.0 eV (approximate value).", "Measured on CaO (Fm-3m): smallest direct gap 7.08 eV (assigned to Γ though others put the least direct gap at X, at an unstated temperature).", "Measured on CaO (NaCl structure, Fm-3m): smallest direct gap 6.88 eV (2 K, at X)."], "structure": {"cell": {"a": 3.539, "b": 14.177, "c": 4.755}, "sites": [["Ca", "4c", 0, 0.0791, 0.25], ["Ca", "4c", 0, 0.3133, 0.25], ["O", "4c", 0, 0.6862, 0.25], ["O", "4c", 0, 0.9192, 0.25]], "relaxed_in": "r²SCAN", "starting_structure": "a calculated one from the Open Quantum Materials Database"}, "ground_state": {"method": "r²SCAN", "program": "dft", "energy_above_hull_meV_per_atom": 96, "band_gap_eV": 3.96, "magnetic_order": "none"}, "notes_on_the_results": {"notes": ["Spin–orbit coupling doesn't change the gap in r²SCAN on this structure, and so is taken not to change HSE06's.", "The remaining notes are on the crystal's structure and ground state.", "The crystal lies 96 meV per atom above another structure of this formula, a measured one (COD 9006712) in space group Fm-3m."]}, "run_times": {"this_property": ["HSE06 single point with band energies (8 atoms, 48 k-points, bands at 1 k-point): 8 s on 16 vCPUs (AMD EPYC).", "r²SCAN+SOC single point with band energies (8 atoms, 80 k-points, with a search for the band edges over many further k-points): 7 s on 16 vCPUs (AMD EPYC).", "Together these used 4.0 vCPU-minutes.", "Of these, the runs added for a study of the band edges with spin–orbit coupling (methods run: r²SCAN+SOC) used 1.9 vCPU-minutes.", "A calculation may also rest on runs that weren't added for it."]}}